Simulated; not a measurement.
{"formula": "NbNi4P16", "space_group": "C2/c", "property": "relaxed structure and formation energy", "method": {"name": "r²SCAN", "program": "dft", "known_error": "On compounds other than oxides and halides in our tests, it missed measured formation enthalpies by 0.06 eV per atom and volumes by 1.6% on average. Its competing phases and elements may have used any of our builds. Put on one zero, their energies agreed within 0.13 meV per atom in nine of ten, but about one magnetic run in fifty ended in another state."}, "notes": ["A learned potential took the relaxation's first steps, and DFT finished it. No distortion of lower symmetry was looked for, except any that an order of spins or orbitals brings, so the crystal may be unstable against one.", "The hull is built from a list of measured and predicted phases of these elements, in the same method. Most of those were relaxed by a learned potential and then loosely by DFT, which in a few left the potential's cell as it was.", "In our tests the cohesive energies of 22 transition metals missed by 0.4 eV per atom on average, and a compound carries its elements' errors in proportion.", "The states at the Fermi level are averaged over about 0.1 eV.", "A label such as Ni1 counts that element's sites, in the structure's order.", "The formation energy is relative to bcc Nb, ferromagnetic fcc Ni and black P (measured enthalpies usually start from red P or else from white P, which lies higher).", "Our list of phases has no other structure of this formula, so none was compared."], "structure": {"cell": {"a": 19.727, "b": 5.71, "c": 11.197, "beta": 100.72}, "sites": [["Nb", "4e", 0, 0.1056, 0.25], ["Ni", "8f", 0.1073, 0.4048, 0.5739], ["Ni", "8f", 0.2494, 0.0555, 0.1291], ["P", "8f", 0.0034, 0.2441, 0.6043], ["P", "8f", 0.0638, 0.2219, 0.0797], ["P", "8f", 0.0633, 0.4512, 0.3693], ["P", "8f", 0.1234, 0.0021, 0.8397], ["P", "8f", 0.1423, 0.0369, 0.5421], ["P", "8f", 0.142, 0.3691, 0.7814], ["P", "8f", 0.2126, 0.4362, 0.0535], ["P", "8f", 0.2225, 0.1629, 0.3132]], "relaxed_in": "r²SCAN", "before_relaxation": {"source": "a calculated one from the Materials Project", "space_group": "C2/c", "cell": {"a": 19.767, "b": 5.725, "c": 11.227, "beta": 100.66}, "sites": [["Nb", "4e", 0, 0.1059, 0.25], ["Ni", "8f", 0.1073, 0.4052, 0.5735], ["Ni", "8f", 0.2493, 0.055, 0.1291], ["P", "8f", 0.004, 0.2436, 0.6049], ["P", "8f", 0.0635, 0.2222, 0.0794], ["P", "8f", 0.0631, 0.4511, 0.3687], ["P", "8f", 0.1233, 0.0026, 0.839], ["P", "8f", 0.142, 0.037, 0.5416], ["P", "8f", 0.1419, 0.3699, 0.7806], ["P", "8f", 0.2125, 0.4339, 0.0534], ["P", "8f", 0.2226, 0.1634, 0.3132]]}}, "values": {"formation_energy_eV_per_atom": -0.362, "energy_above_hull_meV_per_atom": 2, "cohesive_energy_eV_per_atom": 4.13, "band_gap_eV": 0.0, "states_at_fermi_level_per_eV_per_atom": 0.31, "unenhanced_sommerfeld_coefficient_mJ_per_K2_per_mol_of_atoms": 0.73, "density_g_per_cm3": 4.41, "volume_Å3_per_atom": 14.75, "magnetic_order": "none", "dimensions_of_bonding": 3, "is_polar": false, "nearest_neighbours_Å": {"P–P": 2.2, "Ni–P": 2.22, "Nb–P": 2.53}, "neighbours": {"Nb": "8 P at 2.53 to 2.59 Å [NbP₈ square antiprism]", "Ni1 and Ni2": "6 P at 2.22 to 2.40 Å [NiP₆ octahedron, angles 78 to 101°]", "P1, P2 and P3": "2 P at 2.23 to 2.24 Å, 1 Ni at 2.30 to 2.33 Å and 1 Nb at 2.56 to 2.59 Å", "P4": "3 P at 2.24 Å and 1 Nb at 2.53 Å", "P5, P6 and P8": "2 Ni at 2.22 to 2.37 Å and 2 P at 2.20 to 2.24 Å", "P7": "1 P at 2.20 Å and 3 Ni (1 at 2.30, 1 at 2.32 and 1 at 2.40 Å)"}, "shortest_distances_of_other_pairs_Å": {"Ni–Ni": 3.65}, "lowest_mixture_of_other_formulas": [{"formula": "NiP3", "space_group": "Im-3", "share_of_atoms": 0.762, "formation_energy_eV_per_atom": -0.333, "structure_is_from": "the Materials Project"}, {"formula": "NbP2", "space_group": "C2/m", "share_of_atoms": 0.143, "formation_energy_eV_per_atom": -0.771, "structure_is_from": "the Materials Project"}, {"formula": "P", "share_of_atoms": 0.095}], "energy_above_that_mixture_meV_per_atom": 2}, "notes_on_the_results": {"notes": ["Through its 8 P, Nb shares corners with 6 Ni. Through its 6 P, Ni1 shares corners with 3 Nb and 4 Ni (Ni–P–Ni 116 to 123°). Through its 6 P, Ni2 shares an edge with 1 Ni, and corners with 6 Ni (Ni–P–Ni 115 to 123°).", "The relaxed crystal is itself among the listed phases, one from the Materials Project, and the Materials Project or the COD lists a sample in its space group.", "No lower state came from starting with parallel or opposed spins."]}, "run_times": {"relaxation_and_ground_state": ["The learned potential PET-OMat, first guess at the structure, which DFT may not use (42 atoms): 15 s on 4 vCPUs (AMD EPYC).", "r²SCAN single point, 13 runs: from 13 s (42 atoms, 60 k-points, light settings) to 64 s (84 atoms, 30 k-points, spin-polarised, light settings) on 16 vCPUs (AMD EPYC), summing to 8.1 min.", "r²SCAN relaxation (42 atoms, 80 k-points, 6 steps): 60 s on 16 vCPUs (AMD EPYC).", "r²SCAN single point with band energies (42 atoms, 80 k-points, bands at 141 k-points): 88 s on 16 vCPUs (AMD EPYC).", "Together these used 2.8 vCPU-hours."]}}